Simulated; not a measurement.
{"formula": "Sc9InAl2", "space_group": "P4/mmm", "property": "magnetic moments under pressure", "method": {"name": "r²SCAN, from cells of slightly less and more volume with the shape and atoms relaxed, at 0 K", "program": "dft", "known_error": "In our tests of r²SCAN on three strongly magnetic metals, the net moment's fall with pressure was within 12% of the measured one in two of them, but three times too small in YFe₂, and in 29 crystals whose d ln m/d ln V was 1 or more, another meta-GGA found no magnetic order in half, and typically differed by a factor of two in the rest."}, "notes": ["The remaining notes are on the crystal's structure and ground state.", "r²SCAN can give a metal moments that are too large, or that the real one lacks, and can choose the wrong order."], "structure": {"cell": {"a": 4.47, "c": 13.406}, "sites": [["Sc", "1a", 0, 0, 0], ["Sc", "2e", 0, 0.5, 0.5], ["Sc", "2g", 0, 0, 0.3347], ["Sc", "4i", 0, 0.5, 0.1711], ["In", "1c", 0.5, 0.5, 0], ["Al", "2h", 0.5, 0.5, 0.3349]], "relaxed_in": "r²SCAN", "starting_structure": "a calculated one from the Alexandria database"}, "values": {"log_moment_slope_with_log_volume": 0.47, "hydrostatic_bulk_modulus_GPa": 65.5}, "ground_state": {"method": "r²SCAN", "program": "dft", "energy_above_hull_meV_per_atom": 30, "magnetic_order": "ferromagnetic"}, "notes_on_the_results": {"notes": ["With 2% less and more volume (steps of 0.02 in ln V), and the shape and atoms relaxed, in the same magnetic order, the pressure changes by +1.35 and −1.27 GPa, which is a bulk modulus of 65.5 GPa. Each 1% of volume changes a by 0.33% and c by 0.33%.", "The integral of the spin density's size, which is 0.49 μB per atom, changes by −1.03% when squeezed and by +0.87% when stretched, so d ln m/d ln V is 0.47. The net moment changes by −0.042 and +0.032 μB per formula unit."]}, "run_times": {"this_property": ["r²SCAN relaxation in a fixed cell, 5 runs (12 atoms, 324 k-points, spin-polarised): from 19 s (2 steps) to 25 s (3 steps) on 16 vCPUs (Intel Xeon), summing to 1.8 min."]}}